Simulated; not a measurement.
{"formula": "GaBO3", "space_group": "R-3c", "property": "relaxed structure and ground state", "method": {"name": "rev-vdW-DF2", "program": "VASP 6.6.1", "in_general": "The crystal is relaxed with density functional theory in VASP, a plane-wave PAW code, using rev-vdW-DF2, a nonlocal van der Waals functional, with spin. DFT starts from a learned potential's guess (PET-MAD or PET-OMat) where that lies near the starting structure, and from the starting structure too where the guess goes far. A few collinear magnetic orders are tried wherever a moment survives, and the relaxation keeps the starting symmetry unless such an order lowers it. All this is at 0 K, for perfectly ordered crystals, without zero-point energy, spin–orbit coupling or a Hubbard U. VASP gives the energies, forces and stresses, and our own optimiser moves the atoms and the cell, with the stress corrected for the finite cutoff."}, "values": {"volume_Å3_per_atom": 8.76, "density_g_per_cm3": 4.87, "formation_energy_eV_per_atom": -2.252, "band_gap_eV": 4.01, "least_direct_gap_eV": 4.01, "magnetic_order": "none"}, "structure": {"cell": {"a": 4.612, "c": 14.271}, "sites": [["Ga", "6b", 0, 0, 0], ["B", "6a", 0, 0, 0.25], ["O", "18e", 0.3, 0, 0.25]], "relaxed_in": "rev-vdW-DF2", "starting_structure": "a measured one from the Crystallography Open Database", "before_relaxation": {"space_group": "R-3c", "cell": {"a": 4.566, "c": 14.176}, "sites": [["Ga", "6b", 0, 0, 0], ["B", "6a", 0, 0, 0.25], ["O", "18e", 0.302, 0, 0.25]]}}, "measured": ["Measured at 100 K: a = 4.566 Å and c = 14.176 Å (Wang et al., Crystals, 2015; COD 1520321). The relaxed volume is 2.7% larger. In the measured cell, the relaxed fractional coordinates put every atom within 0.01 Å of its measured place."], "notes_on_the_results": {"notes": ["Relaxed GaBO₃: space group R-3c, 10 atoms in the primitive cell, 8.76 Å³ per atom, 4.87 g/cm³", "Neighbours: Ga has 6 O at 2.01 Å [GaO₆ octahedron]. B has 3 O at 1.38 Å. O has 1 B at 1.38 Å and 2 Ga at 2.01 Å. The shortest Ga–Ga distance is 3.57 Å.", "Formation energy: −2.252 eV per atom, from α-Ga (space group Cmce), α-rhombohedral B (space group R-3m) and O₂ molecules.", "Magnetism: no moments survive from a start with parallel spins.", "Band gap (rev-vdW-DF2): 4.01 eV, direct, at Γ."]}, "run_times": {"this_calculation": ["VASP, rev-vdW-DF2 single point, 2 runs (10 atoms): 31 s (245 k-points) and 32 s (4×4×4 k-mesh, spin-polarised, light settings) on 16 vCPUs (Intel Xeon).", "The learned potential PET-OMat, finite-difference Hessian to precondition DFT's relaxation (10 atoms): 9 s on 4 vCPUs (Intel Xeon).", "VASP, rev-vdW-DF2 relaxation (10 atoms, 4×4×4 k-mesh, 3 steps): 49 s on 16 vCPUs (Intel Xeon).", "VASP, rev-vdW-DF2 single point with band energies (10 atoms, 100 k-points, bands at 104 k-points): 53 s on 16 vCPUs (Intel Xeon).", "Together these used 45 vCPU-minutes."]}}